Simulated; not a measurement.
{"formula": "Y2AsSe", "space_group": "P4/mmm", "property": "orbital make-up of the electronic states", "method": {"name": "r²SCAN, with Löwdin's projections of the states", "program": "our DFT code", "known_error": "In our tests on 61 crystals, our DFT code and VASP agreed within 0.05 eV on a centre and 1 point on a share nine times in ten, but another choice of orbitals often changes a share by 10 to 60% of itself, and typically moves a centre by 0.1 eV, or by 0.3 for an early metal's d and 0.7 for a metal's p."}, "notes": ["Our DFT code projects the states on free atoms' orbitals, made orthogonal by Löwdin's method, and our own script averages over energy, so counts and shares are approximate.", "A shell's centre is the mean energy of the middle 80% of its filled states, over all its element's atoms, and its marks are the means around their 10% and 90% points. Its count includes its share of the bonds, so a formally empty shell has one too.", "Energies are from the Fermi level, and states are counted down to −17 eV. A shell may have gaps between its marks, so its centre is a mean and needn't be a level. Weight in a distant band can pull a mark far out, and the centre too.", "Densities of states are of both spins, and are converged to about 5%, except beside narrow peaks and in dips. Those at the Fermi level are averaged over about 0.1 eV, so beside a steep edge they take in its tail.", "The rest of the states lies in shells that aren't named, such as most elements' outer s, or in no orbital, as between the atoms. Most metals' empty p shells aren't projected on, so their neighbours' counts and shares take in part of that weight.", "The d shell of Y is wide enough to take in part of the neighbours' states, so its weight in the filled states and at the Fermi level can be too high.", "These states are calculated without spin–orbit coupling, which would split Se 4p."], "values": {"filled_shells": {"Y 4d": {"electrons_per_atom": 2.1, "centre_eV": null, "lower_mark_eV": null, "upper_mark_eV": -0.5}, "As 4s": {"electrons_per_atom": 1.5, "centre_eV": -11.42, "lower_mark_eV": -11.8, "upper_mark_eV": -10.9}, "As 4p": {"electrons_per_atom": 4.0, "centre_eV": -3.29, "lower_mark_eV": -4.6, "upper_mark_eV": -2.3}, "Se 4p": {"electrons_per_atom": 4.6, "centre_eV": -5.15, "lower_mark_eV": -6.0, "upper_mark_eV": -3.9}}, "states_at_the_fermi_level_per_eV_per_atom": 0.31, "mean_states_per_eV_per_atom_in_ranges_from_the_fermi_level": {"−1.5 to 0 eV": 0.17, "−0.3 to 0 eV": 0.28, "0 to 0.3 eV": 0.36, "0 to 1.5 eV": 0.55}, "shares_at_the_fermi_level_percent": {"Y 4d": 82, "As 4p": 7, "Se 4p": 5, "the rest": 6}, "states_at_the_fermi_level_per_eV_per_atom_of_its_element": {"Y 4d": 0.5, "As 4s": 0.003, "As 4p": 0.084, "Se 4p": 0.061}}, "structure": {"cell": {"a": 4.094, "c": 5.781}, "sites": [["Y", "1a", 0, 0, 0], ["Y", "1d", 0.5, 0.5, 0.5], ["As", "1b", 0, 0, 0.5], ["Se", "1c", 0.5, 0.5, 0]], "relaxed_in": "r²SCAN", "starting_structure": "a calculated one, made by putting other elements into a structure from the Materials Project or the Crystallography Open Database and relaxing it with the learned potential PET-OMat"}, "ground_state": {"method": "r²SCAN", "program": "our DFT code", "energy_above_hull_meV_per_atom": 10, "magnetic_order": "none"}, "notes_on_the_results": {"notes": ["Part of Y 4d lies far down, among the s bands, which pull its lower mark down to −10.1 eV, and can pull its centre too, which comes out at −3.84 eV, so neither is given as a value.", "Within 1.5 eV of the Fermi level the density of states, per eV and atom and averaged over about 0.1 eV, is highest (0.82) at the upper end of that range. Within 1.5 eV of the Fermi level it is lowest (0.031) at the lower end of that range.", "The remaining notes are on the crystal's structure and ground state.", "The crystal lies 10 meV per atom above another structure of this formula, one built by analogy with a form of Sm₂AsSe, in space group R-3m."]}, "run_times": {"this_property": ["Our DFT code, r²SCAN single point with density of states (4 atoms, 486 k-points, 3,072-point k-mesh for the density of states): 22 s on 4 vCPUs (AMD EPYC)."]}}